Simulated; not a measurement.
{"formula": "CuMoO4", "space_group": "P-1", "property": "phonon spectrum", "method": {"name": "harmonic phonons by finite displacements in r²SCAN", "program": "The DFT code for the forces and phonopy 4.13 for the interpolation, with our own scripts for the force constants and sums", "known_error": "In our tests of r²SCAN on magnetic insulators, mostly with a U, the highest optical frequency at Γ, without any longitudinal shift, was typically 1% from the measured one and at worst 35% (17 crystals), and the entropy, which lacks the spins' part, up to 22% too low (4)."}, "notes": ["The force constants are from frozen waves at 8 distinct wavevectors, on a superlattice that is at least 10 Å across.", "The LO–TO splitting is from Born charges and ε∞ found by perturbation theory with PBEsol+U, on the crystal as relaxed in PBEsol+U, with a U of 7 eV on Cu and 4.38 eV on Mo, so the longitudinal modes and the highest frequency are less sure than the rest.", "The optical frequencies at Γ are without the shift of the longitudinal modes.", "The sums over the modes are given whether or not the crystal survives to each temperature, and leave out anharmonicity, thermal expansion and the spins' part.", "An instability between the calculated wavevectors could be missed, as could a weak one to a uniform strain.", "The Debye temperature is that of a Debye spectrum with the same mean frequency, and can lie far from the usual one, which rests on the sound waves.", "The dispersion's lines are in the reciprocal axes of the conventional cell, and run from Γ up to the wave that doubles the primitive cell. A point with * is interpolated, which is least sure for the lowest branches, and can make a real mode imaginary. At ζ = 0 the longitudinal modes have their shift for that direction.", "Wavevectors q are in the reciprocal axes of the conventional cell.", "The remaining notes are on the crystal's structure and ground state.", "A crystal with this formula and space group has been made, but this one began from another, predicted structure, and needn't have the same arrangement of atoms.", "r²SCAN can choose the wrong magnetic order, or give one to a crystal that really has none."], "caution": "The crystal's structure or ground state is in some doubt; see the notes after the results.", "structure": {"cell": {"a": 5.183, "b": 5.304, "c": 5.775, "alpha": 113.23, "beta": 92.8, "gamma": 96.07}, "sites": [["Cu", "2i", 0.2389, 0.0418, 0.1485], ["Mo", "2i", 0.2418, 0.4452, 0.7951], ["O", "2i", 0.0743, 0.7356, 0.2177], ["O", "2i", 0.159, 0.7697, 0.7995], ["O", "2i", 0.3414, 0.263, 0.4998], ["O", "2i", 0.4005, 0.306, 0.0285]], "relaxed_in": "r²SCAN", "starting_structure": "a calculated one from the Open Quantum Materials Database"}, "values": {"has_imaginary_modes": false, "highest_frequency_cm-1": 989, "optical_frequencies_at_gamma_cm-1": [90, 124, 131, 147, 173, 175, 190, 214, 218, 242, 252, 276, 284, 295, 296, 312, 361, 374, 377, 406, 411, 447, 477, 494, 544, 589, 676, 713, 717, 783, 807, 910, 926], "highest_longitudinal_frequency_at_gamma_cm-1": 987, "frequencies_at_zone_boundary_cm-1": {"q = (0, 0, 1/2)": [50, 70, 102, 113, 124, 130, 153, 171, 178, 197, 203, 217, 258, 264, 273, 276, 287, 297, 316, 333, 383, 388, 399, 426, 456, 463, 493, 544, 615, 676, 713, 724, 790, 809, 930, 974], "q = (0, 1/2, 0)": [59, 90, 93, 105, 111, 118, 144, 165, 179, 194, 216, 222, 243, 250, 272, 285, 286, 300, 313, 319, 368, 392, 404, 434, 454, 476, 494, 545, 598, 690, 710, 764, 796, 817, 931, 939], "q = (1/2, 1/2, 0)": [62, 89, 113, 118, 119, 133, 136, 157, 168, 169, 203, 233, 243, 251, 265, 278, 293, 310, 312, 342, 365, 389, 409, 431, 464, 467, 500, 543, 615, 691, 722, 763, 799, 808, 931, 932], "q = (1/2, 0, 0)": [66, 70, 91, 101, 118, 127, 148, 166, 177, 178, 205, 241, 245, 256, 278, 292, 296, 323, 324, 357, 358, 366, 407, 419, 439, 484, 519, 539, 627, 680, 706, 721, 789, 862, 917, 921], "q = (1/2, 1/2, 1/2)": [79, 93, 99, 105, 126, 135, 145, 166, 186, 200, 219, 219, 239, 245, 260, 263, 272, 307, 329, 346, 366, 384, 404, 443, 457, 462, 484, 545, 643, 694, 737, 750, 790, 820, 921, 923], "q = (0, 1/2, 1/2)": [80, 87, 89, 99, 127, 145, 175, 176, 179, 204, 213, 221, 229, 244, 252, 268, 277, 300, 327, 351, 365, 386, 396, 435, 450, 462, 496, 545, 610, 698, 736, 756, 780, 836, 916, 933], "q = (1/2, 0, 1/2)": [84, 91, 97, 121, 124, 137, 150, 169, 175, 185, 214, 224, 250, 260, 267, 280, 298, 312, 334, 334, 362, 394, 410, 423, 446, 460, 504, 539, 604, 680, 710, 725, 781, 821, 943, 944]}, "dispersion_cm-1": {"(ζ, 0, 0)": {"ζ = 0": [0, 0, 0, 90, 124, 132, 147, 173, 175, 190, 214, 233, 242, 259, 281, 284, 296, 300, 322, 361, 374, 380, 406, 424, 448, 477, 523, 544, 632, 676, 717, 719, 783, 869, 910, 926], "ζ = 1/4*": [37, 53, 67, 86, 124, 131, 154, 161, 169, 194, 210, 233, 249, 271, 272, 283, 288, 312, 330, 362, 365, 372, 406, 422, 444, 481, 521, 541, 629, 678, 710, 721, 786, 865, 912, 924], "ζ = 1/2": [66, 70, 91, 101, 118, 127, 148, 166, 177, 178, 205, 241, 245, 256, 278, 292, 296, 323, 324, 357, 358, 366, 407, 419, 439, 484, 519, 539, 627, 680, 706, 721, 789, 862, 917, 921]}, "(0, ζ, 0)": {"ζ = 0": [0, 0, 0, 90, 124, 135, 147, 173, 175, 190, 214, 221, 242, 252, 278, 284, 296, 308, 313, 361, 374, 377, 406, 413, 460, 477, 513, 544, 592, 676, 717, 783, 791, 812, 926, 942], "ζ = 1/4*": [34, 54, 95, 110, 122, 130, 135, 148, 165, 196, 214, 230, 245, 265, 269, 274, 283, 309, 319, 335, 373, 390, 404, 425, 460, 476, 496, 547, 595, 689, 707, 773, 795, 816, 928, 941], "ζ = 1/2": [59, 90, 93, 105, 111, 118, 144, 165, 179, 194, 216, 222, 243, 250, 272, 285, 286, 300, 313, 319, 368, 392, 404, 434, 454, 476, 494, 545, 598, 690, 710, 764, 796, 817, 931, 939]}, "(0, 0, ζ)": {"ζ = 0": [0, 0, 0, 90, 124, 131, 147, 173, 177, 190, 214, 229, 242, 252, 276, 284, 296, 297, 313, 361, 374, 378, 406, 421, 449, 477, 495, 544, 615, 676, 717, 718, 783, 820, 926, 987], "ζ = 1/4*": [33, 42, 83, 107, 122, 129, 139, 162, 185, 200, 209, 225, 248, 256, 272, 283, 289, 298, 323, 338, 379, 388, 401, 423, 453, 471, 494, 544, 615, 676, 715, 721, 786, 815, 928, 981], "ζ = 1/2": [50, 70, 102, 113, 124, 130, 153, 171, 178, 197, 203, 217, 258, 264, 273, 276, 287, 297, 316, 333, 383, 388, 399, 426, 456, 463, 493, 544, 615, 676, 713, 724, 790, 809, 930, 974]}}, "density_of_states": {"bin_width_cm-1": 50, "percent_of_modes": [1, 7, 11, 8, 10, 11, 7, 7, 6, 7, 3, 0, 2, 3, 4, 4, 3, 0, 5, 1]}, "mean_frequency_cm-1": 384, "mean_frequency_by_element_cm-1": {"Cu": 204, "Mo": 281, "O": 454}, "debye_temperature_of_the_mean_frequency_K": 736, "widest_gap_cm-1": 41, "branch_groups": [{"branches": 28, "range_cm-1": [0, 548], "kinetic_energy_percent": {"O": 60, "Cu": 21, "Mo": 18}}, {"branches": 6, "range_cm-1": [589, 879], "kinetic_energy_percent": {"O": 88, "Mo": 11}}, {"branches": 2, "range_cm-1": [910, 989], "kinetic_energy_percent": {"O": 90, "Mo": 10}}], "zero_point_energy_meV_per_atom": 71.3, "vibrational_free_energy_meV_per_atom": {"50 K": 71, "100 K": 70, "200 K": 60, "298 K": 44, "600 K": -42, "1000 K": -210}, "vibrational_entropy_J_per_K_mol_atoms": {"50 K": 1.4, "100 K": 5.0, "200 K": 12.8, "298 K": 19.4, "600 K": 34.1, "1000 K": 46.1}, "isochoric_heat_capacity_J_per_K_mol_atoms": {"50 K": 3.0, "100 K": 7.9, "200 K": 14.7, "298 K": 18.5, "600 K": 22.8, "1000 K": 24.1}, "isochoric_specific_heat_at_298_K_J_per_g_K": 0.496, "mean_on_site_force_constant_N_per_m": {"Cu": 202, "Mo": 755, "O": 251}, "rms_displacement_along_one_axis_at_298_K_Å": {"Cu": 0.086, "Mo": 0.076, "O": 0.099}, "rms_displacement_along_one_axis_at_0_K_Å": {"Cu": 0.042, "Mo": 0.034, "O": 0.059}, "rms_displacement_by_axis_at_298_K_Å": {"Cu": {"a": 0.1, "b": 0.08, "c": 0.079}, "Mo": {"a": 0.083, "b": 0.074, "c": 0.071}, "O": {"a": 0.107, "b": 0.096, "c": 0.093}}}, "measured": ["Measured: standard entropy 148.5 J/(mol K)."], "ground_state": {"method": "r²SCAN", "program": "dft", "energy_above_hull_meV_per_atom": 28, "magnetic_order": "antiferromagnetic"}, "notes_on_the_results": {"notes": ["The zone's boundary is listed only where a wave doubles the cell. The softest mode there has 46% of its kinetic energy on Mo, 27% on O and 27% on Cu. O moves furthest.", "The forces are those of its calculated antiferromagnetic order at 0 K.", "The remaining notes are on the crystal's structure and ground state.", "The crystal lies 28 meV per atom above another structure of this formula, a measured one (COD 1535336) in space group P-1 too but with its atoms arranged differently.", "Without a U, the gap in r²SCAN of a compound with moments on an open d shell can be several times too narrow."]}, "run_times": {"this_property": ["r²SCAN single point, 163 runs (spin-polarised): from 21 s to 1.8 min (both of those: 24 atoms, 96 k-points) on 16 vCPUs, summing to 2.4 h.", "PBEsol+U single point, 4 runs (24 atoms, spin-polarised): from 13 s (24 k-points, light settings) to 23 s (36 k-points) on 4 vCPUs (AMD EPYC), summing to 70 s.", "PBEsol+U single point (24 atoms, 144 k-points, spin-polarised): 19 s on 16 vCPUs (AMD EPYC).", "PBEsol+U search for the lowest filling of the orbitals, 2 runs (24 atoms, 12 k-points, spin-polarised, light settings): 10 to 27 s each on 4 vCPUs (AMD EPYC).", "PBEsol+U relaxation (24 atoms, 36 k-points, spin-polarised, 7 steps): 22 s on 16 vCPUs (AMD EPYC).", "PBEsol+U single point with band energies, 3 runs (24 atoms, 144 k-points, spin-polarised): from 18 s (bands at 15 k-points) to 45 s (bands at 142 k-points) on 16 vCPUs (AMD EPYC), summing to 1.7 min.", "PBEsol+U DFPT permittivity and Born charges with their ground state (24 atoms, 60 k-points, 144-point k-mesh for the field's response in a reduced basis, spin-polarised): 7.4 min on 16 vCPUs (AMD EPYC).", "phonopy, phonon spectrum and thermal properties from given force constants (12 atoms): 22 s on 4 vCPUs (Intel Xeon).", "phonopy, phonon density of states from given force constants (12 atoms): 8 s on 4 vCPUs (Intel Xeon).", "phonopy, phonon dispersion from given force constants (12 atoms): 2 s on 4 vCPUs (Intel Xeon).", "Together these used 41 vCPU-hours."]}}